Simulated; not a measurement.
{"material": "amorphous SiO₂/largely crystalline HfO₂ with an oxide layer of 75% Ta and 25% Nb", "family": "dipole layers between amorphous silica and largely crystalline hafnia", "design": {"dopant": "Ta", "codopant": "Nb", "share": 25}, "added_cations_1e14_per_cm2": {"Nb": 1.81, "Ta": 5.44}, "method": "Learned potentials made this structure. NEP89 quenched the two films, and PET-MAD relaxed them, and then, with every mass set to 25 u, melted the middle of the stack at 5000 K, held it at 3200 K for 4.5 ps, cooled it to 1400 K in 9 ps and then to 100 K, and relaxed it. r²SCAN at 500 eV (PAW, Γ point, dipole correction) then relaxed it for up to 12 steps, towards 0.12 eV/Å. Atoms tagged 0 stayed where the potentials put them, and those tagged 2 moved as one body. The undoped stacks' and crystalline oxides' values were calculated beforehand in the DFT code, with the same PAW files. A threshold shift is the vacuum step of a blank, which is the same stack with a layer of HfO₂, less this stack's.", "check_against_measurements": "This method missed its check: for six elements, differences between mean shifts were 0.32 V off, where 0.25 was allowed and predicting no change gives 0.44. That supports a large change's direction, and not its size. The other quantities are unchecked. No measured shift was compared for Nb.", "limits": "There is no silicon channel, gate metal or fixed charge, and the layer was put at the interface by hand. The potentials have no explicit long-range electrostatics. PET-MAD's energies favour large dipoles more than r²SCAN's do, so it probably exaggerates differences between layers. The slab's free faces can set its gap. The melt's height is fixed by an assumed volume for each oxide, which the added thickness mostly repeats.", "note": "This is one small glass. Its step scatters from glass to glass by 0.6 to 1.2 V, depending on the layer, so only the mean of many is a prediction. A state's shares are as the DFT code divides it among the atoms, and another division would give other shares.", "zero_of_the_shifts": "The blank only adds HfO₂ to HfO₂, which should shift nothing, yet its vacuum step lies 0.26 ± 0.05 V from that of the stack with no layer, for an unknown cause. So the zero of these shifts is unsure by about that much, and those from the blank were mostly more negative than the measured ones. This layer's mean shift is negative from the blank and positive from the stack with no layer, so the calculation doesn't show which way it moves a threshold.", "threshold_shift_of_all_cells_V": {"mean": -0.196, "standard_error": 0.076, "cells": 127, "mean_from_the_stack_with_no_layer": 0.067}, "r2SCAN": {"vacuum_step_hafnia_less_silica_eV": -1.007, "slab_gap_eV": 3.384, "highest_filled_state_shares": {"O": 0.95, "Si": 0.0, "Hf": 0.05, "Ta": 0.0, "Nb": 0.0}, "lowest_empty_state_shares": {"O": 0.34, "Si": 0.01, "Hf": 0.03, "Ta": 0.22, "Nb": 0.41}, "threshold_shift_V": -0.407, "largest_force_left_eV_per_angstrom": 0.062, "dopants": {"Nb": {"effective_coordination_number": 4.03, "oxygen_bond_angstrom": 1.88, "share_of_its_oxygens_on_Si": 0.22, "share_of_its_oxygens_on_Hf": 0.56}, "Ta": {"effective_coordination_number": 4.77, "oxygen_bond_angstrom": 1.917, "share_of_its_oxygens_on_Si": 0.24, "share_of_its_oxygens_on_Hf": 0.6}}, "Si_O_Si_bridges": 42, "oxygens_on_one_Si": 12, "O_O_bonds": 0}, "structure_from_the_learned_potentials": {"cell_angstrom": [10.5, 10.5, 30.0], "elements": "O O O O O Si Si O Si Si Si O Si Si O O O Si O Si Si O O Si Si Si O O O O O Si O O O O O O O O Si O O O Si O O O O O O O O Si O O O Si Si O Si Si Si O Si O Si O O O O O Hf O O O Hf O Hf O O O O O O O Hf O O O Hf Hf O O O O Hf O O O O O O Hf Hf O Hf O Hf O O Hf O O Hf Hf O O Hf O Hf O Hf O Hf O Hf O O Hf O Hf O O Hf O O O O O O O Hf Hf O Ta Ta O O O O O O O Ta O O Ta Ta Nb O Ta Nb O O O O O O O O O", "tags": "1010110000001111001011010011000100110011101000010101110010110100101101102112222212121122122122212121111111122221112221122112111222121212212112111111111111111111111111111111", "positions_angstrom": [[9.779, 7.469, 10.772], [6.463, 9.793, 5.398], [8.595, 6.274, 12.788], [7.145, 3.904, 5.779], [10.101, 1.797, 16.278], [9.286, 0.857, 9.137], [5.062, 9.721, 6.236], [4.737, 3.018, 6.322], [2.286, 0.317, 6.315], [1.471, 7.931, 7.584], [6.609, 5.971, 8.671], [3.157, 4.156, 8.052], [2.148, 5.817, 11.95], [9.648, 6.049, 11.555], [1.213, 8.239, 9.201], [2.564, 7.384, 12.082], [5.326, 6.929, 8.296], [5.747, 4.28, 6.513], [0.564, 5.659, 12.257], [3.699, 2.698, 7.512], [0.2, 8.757, 10.374], [5.132, 3.503, 10.764], [3.79, 0.089, 5.679], [7.762, 6.724, 14.121], [8.681, 3.822, 6.347], [6.807, 9.943, 8.665], [9.797, 10.015, 9.886], [4.635, 8.979, 11.968], [4.597, 8.189, 6.126], [6.177, 4.528, 8.064], [0.676, 4.201, 8.69], [4.2, 2.289, 10.27], [8.748, 3.639, 7.966], [8.982, 10.395, 5.459], [2.968, 5.038, 13.114], [6.799, 5.612, 10.236], [1.889, 9.407, 7.027], [8.011, 6.479, 7.95], [9.706, 2.243, 9.896], [7.66, 0.792, 9.052], [2.177, 4.148, 9.37], [4.516, 2.015, 8.73], [4.847, 2.403, 16.999], [9.978, 0.842, 7.675], [9.97, 1.032, 6.059], [5.452, 10.163, 7.775], [8.366, 7.775, 5.636], [2.626, 2.817, 10.262], [2.732, 6.909, 7.332], [0.852, 9.363, 11.774], [0.962, 0.732, 5.451], [0.339, 1.543, 13.326], [4.519, 0.894, 11.025], [3.575, 8.301, 12.929], [9.45, 2.54, 5.7], [2.49, 1.681, 7.189], [5.336, 5.636, 12.285], [7.912, 9.303, 5.977], [5.542, 10.146, 11.321], [6.25, 9.376, 10.058], [9.066, 6.73, 6.69], [6.128, 4.618, 11.354], [4.341, 6.862, 6.987], [4.889, 5.607, 6.082], [3.669, 10.362, 14.955], [9.337, 5.275, 6.009], [9.71, 3.763, 9.286], [6.696, 0.158, 12.301], [0.046, 7.358, 7.021], [2.399, 5.382, 10.4], [9.347, 4.835, 10.477], [7.828, 9.237, 7.61], [9.58, 9.37, 23.062], [9.421, 2.089, 20.81], [1.481, 3.72, 15.055], [0.193, 0.62, 22.783], [6.912, 7.62, 24.153], [5.76, 2.37, 24.592], [4.321, 2.368, 23.073], [2.952, 9.361, 24.535], [1.206, 7.28, 18.843], [0.508, 5.87, 24.598], [4.036, 0.53, 19.008], [5.761, 5.873, 24.592], [4.158, 2.456, 20.866], [3.911, 5.09, 15.789], [6.913, 4.12, 24.158], [2.951, 5.865, 24.546], [4.069, 9.3, 20.942], [0.194, 4.118, 22.786], [9.578, 2.37, 23.065], [2.56, 7.605, 20.491], [2.915, 0.618, 22.587], [5.441, 4.118, 22.777], [2.952, 2.36, 24.551], [1.554, 9.284, 20.712], [9.579, 5.87, 23.061], [1.607, 2.19, 20.543], [0.509, 2.367, 24.602], [9.249, 9.443, 20.948], [5.994, 8.732, 17.444], [6.418, 4.084, 19.08], [8.596, 8.102, 18.498], [7.137, 10.089, 14.13], [8.092, 1.406, 17.102], [6.752, 9.485, 20.273], [0.056, 2.172, 19.181], [5.442, 7.616, 22.767], [4.324, 5.866, 23.072], [2.918, 7.606, 22.587], [8.2, 2.374, 24.53], [8.06, 7.795, 20.507], [3.818, 4.192, 18.879], [4.002, 7.611, 18.954], [1.661, 7.615, 24.172], [1.659, 4.115, 24.178], [8.168, 4.12, 22.573], [0.886, 4.104, 19.111], [5.038, 2.42, 18.945], [8.168, 0.624, 22.573], [6.909, 0.621, 24.156], [6.483, 6.732, 20.171], [2.595, 0.4, 20.523], [8.2, 9.371, 24.523], [2.626, 4.039, 20.516], [1.528, 5.798, 20.858], [8.164, 0.512, 20.37], [2.916, 4.108, 22.594], [0.51, 9.368, 24.599], [4.325, 9.366, 23.064], [6.761, 1.272, 18.773], [1.661, 0.616, 24.174], [5.149, 3.411, 14.302], [0.196, 7.621, 22.778], [5.099, 5.867, 19.138], [5.761, 9.37, 24.586], [8.2, 5.874, 24.525], [9.196, 0.596, 18.604], [8.171, 7.618, 22.571], [4.046, 5.786, 20.902], [6.666, 6.182, 17.501], [5.439, 0.62, 22.771], [3.481, 3.119, 15.814], [5.115, 9.339, 19.148], [2.952, 1.321, 14.88], [10.48, 2.813, 14.72], [4.571, 5.536, 14.078], [6.688, 5.494, 14.498], [9.21, 9.775, 13.558], [0.725, 10.091, 15.389], [9.402, 6.231, 20.741], [7.553, 1.611, 14.713], [6.972, 8.112, 13.936], [2.139, 2.298, 17.176], [1.676, 0.537, 16.815], [8.526, 7.017, 15.552], [9.33, 5.586, 17.996], [0.172, 5.876, 19.359], [7.731, 4.583, 17.789], [7.667, 8.098, 16.959], [7.334, 3.467, 16.328], [7.066, 3.4, 14.23], [0.432, 10.16, 13.487], [4.228, 7.388, 14.11], [7.131, 3.746, 12.354], [5.224, 10.265, 14.725], [3.203, 9.943, 16.496], [2.795, 9.492, 13.793], [8.894, 3.055, 18.257], [1.227, 0.382, 18.609], [9.052, 3.915, 14.336], [7.96, 9.939, 16.233]]}, "structure_after_r2SCAN": {"cell_angstrom": [10.5, 10.5, 30.0], "elements": "O O O O O Si Si O Si Si Si O Si Si O O O Si O Si Si O O Si Si Si O O O O O Si O O O O O O O O Si O O O Si O O O O O O O O Si O O O Si Si O Si Si Si O Si O Si O O O O O Hf O O O Hf O Hf O O O O O O O Hf O O O Hf Hf O O O O Hf O O O O O O Hf Hf O Hf O Hf O O Hf O O Hf Hf O O Hf O Hf O Hf O Hf O Hf O O Hf O Hf O O Hf O O O O O O O Hf Hf O Ta Ta O O O O O O O Ta O O Ta Ta Nb O Ta Nb O O O O O O O O O", "tags": "1010110000001111001011010011000100110011101000010101110010110100101101102112222212121122122122212121111111122221112221122112111222121212212112111111111111111111111111111111", "positions_angstrom": [[9.788, 7.436, 10.71], [6.463, 9.793, 5.398], [8.559, 6.245, 12.672], [7.145, 3.904, 5.779], [10.133, 1.718, 16.132], [9.275, 0.843, 9.129], [5.062, 9.721, 6.236], [4.737, 3.018, 6.322], [2.286, 0.317, 6.315], [1.471, 7.931, 7.584], [6.609, 5.971, 8.671], [3.157, 4.156, 8.052], [2.134, 5.785, 11.936], [9.646, 6.02, 11.489], [1.23, 8.234, 9.185], [2.534, 7.349, 12.055], [5.326, 6.929, 8.296], [5.747, 4.28, 6.513], [0.546, 5.621, 12.219], [3.699, 2.698, 7.512], [0.189, 8.736, 10.328], [5.076, 3.475, 10.76], [3.79, 0.089, 5.679], [7.733, 6.687, 13.992], [8.681, 3.822, 6.347], [6.807, 9.943, 8.665], [9.761, 9.976, 9.845], [4.637, 8.907, 11.907], [4.597, 8.189, 6.126], [6.177, 4.528, 8.064], [0.676, 4.201, 8.69], [4.156, 2.255, 10.263], [8.748, 3.639, 7.966], [8.982, 10.395, 5.459], [2.951, 5.007, 13.1], [6.785, 5.6, 10.225], [1.889, 9.407, 7.027], [8.011, 6.479, 7.95], [9.717, 2.22, 9.888], [7.648, 0.8, 9.046], [2.172, 4.131, 9.361], [4.516, 2.015, 8.73], [4.805, 2.264, 16.814], [9.978, 0.842, 7.675], [9.97, 1.032, 6.059], [5.452, 10.163, 7.775], [8.366, 7.775, 5.636], [2.585, 2.782, 10.235], [2.732, 6.909, 7.332], [0.877, 9.337, 11.689], [0.962, 0.732, 5.451], [0.318, 1.548, 13.203], [4.433, 0.836, 10.987], [3.557, 8.269, 12.877], [9.45, 2.54, 5.7], [2.49, 1.681, 7.189], [5.29, 5.615, 12.233], [7.912, 9.303, 5.977], [5.492, 10.114, 11.272], [6.246, 9.349, 10.036], [9.066, 6.73, 6.69], [6.089, 4.595, 11.312], [4.341, 6.862, 6.987], [4.889, 5.607, 6.082], [3.643, 10.361, 14.842], [9.337, 5.275, 6.009], [9.716, 3.735, 9.271], [6.638, 0.186, 12.224], [0.046, 7.358, 7.021], [2.408, 5.354, 10.392], [9.328, 4.804, 10.439], [7.828, 9.237, 7.61], [9.509, 9.262, 22.833], [9.358, 2.001, 20.608], [1.434, 3.718, 14.969], [0.122, 0.512, 22.554], [6.841, 7.511, 23.924], [5.69, 2.262, 24.363], [4.25, 2.26, 22.844], [2.881, 9.253, 24.306], [1.141, 7.2, 18.625], [0.437, 5.762, 24.369], [4.025, 0.426, 18.823], [5.69, 5.765, 24.363], [4.094, 2.364, 20.647], [3.946, 5.046, 15.766], [6.842, 4.012, 23.929], [2.88, 5.756, 24.317], [3.999, 9.168, 20.714], [0.123, 4.01, 22.557], [9.507, 2.262, 22.836], [2.487, 7.515, 20.262], [2.844, 0.51, 22.358], [5.37, 4.01, 22.548], [2.881, 2.252, 24.322], [1.497, 9.193, 20.511], [9.508, 5.762, 22.832], [1.552, 2.098, 20.337], [0.438, 2.259, 24.373], [9.185, 9.331, 20.724], [5.942, 8.644, 17.231], [6.346, 4.021, 18.902], [8.56, 8.028, 18.312], [7.106, 10.052, 14.019], [8.048, 1.322, 16.94], [6.694, 9.41, 20.057], [0.002, 2.099, 18.996], [5.371, 7.508, 22.538], [4.253, 5.758, 22.843], [2.847, 7.498, 22.358], [8.129, 2.266, 24.301], [7.969, 7.7, 20.301], [3.743, 4.069, 18.631], [3.907, 7.508, 18.698], [1.59, 7.507, 23.943], [1.588, 4.007, 23.949], [8.098, 4.012, 22.344], [0.83, 4.022, 18.908], [4.998, 2.32, 18.756], [8.097, 0.516, 22.344], [6.838, 0.512, 23.927], [6.355, 6.719, 19.884], [2.544, 0.304, 20.3], [8.129, 9.262, 24.294], [2.558, 3.95, 20.291], [1.452, 5.712, 20.651], [8.117, 0.406, 20.168], [2.845, 4.0, 22.365], [0.439, 9.26, 24.37], [4.254, 9.258, 22.835], [6.743, 1.211, 18.575], [1.59, 0.508, 23.945], [5.125, 3.391, 14.189], [0.126, 7.512, 22.549], [4.995, 5.774, 18.87], [5.69, 9.262, 24.357], [8.13, 5.766, 24.296], [9.17, 0.514, 18.408], [8.1, 7.51, 22.342], [3.98, 5.671, 20.648], [6.634, 6.108, 17.267], [5.368, 0.512, 22.542], [3.42, 3.088, 15.736], [5.056, 9.209, 18.937], [2.913, 1.313, 14.746], [10.448, 2.806, 14.601], [4.561, 5.518, 14.045], [6.671, 5.459, 14.394], [9.154, 9.777, 13.366], [0.668, 9.984, 15.218], [9.307, 6.124, 20.504], [7.586, 1.564, 14.573], [6.93, 8.071, 13.819], [2.096, 2.237, 17.07], [1.587, 0.491, 16.648], [8.543, 6.98, 15.384], [9.284, 5.506, 17.77], [0.112, 5.798, 19.144], [7.678, 4.503, 17.629], [7.626, 8.008, 16.784], [7.242, 3.392, 16.186], [7.035, 3.347, 14.119], [0.38, 10.165, 13.356], [4.197, 7.364, 14.072], [7.129, 3.717, 12.251], [5.202, 10.267, 14.639], [3.129, 9.91, 16.348], [2.797, 9.493, 13.677], [8.849, 2.984, 18.071], [1.184, 0.283, 18.435], [9.009, 3.906, 14.259], [7.913, 9.881, 16.074]]}, "run_times": ["melt and quench of 2 cells with the learned potential PET-MAD, 64 runs (172 atoms): 3,466 to 6,627 s each on 4 vCPUs (AMD EPYC, Intel Xeon).", "r²SCAN relaxation, 128 runs (172 atoms): 137 to 808 s each on 16 vCPUs (AMD EPYC, Intel Xeon).", "HSE06 single point, 4 runs (172 atoms): 474 to 618 s each on 16 vCPUs (AMD EPYC)."]}